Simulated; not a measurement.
{"formula": "BaSnF6", "space_group": "Cmme", "property": "phonon spectrum", "method": {"name": "harmonic phonons by finite displacements in r²SCAN", "program": "Our DFT code for the forces and phonopy 4.13 for the interpolation, with our own scripts for the force constants and sums", "known_error": "In our tests of r²SCAN, 11 of 136 crystals with a measured structure had an imaginary mode, and in 7 crystals whose lowest mode was at 20i to 73i cm⁻¹, VASP's lay within 9 cm⁻¹ of it."}, "notes": ["The force constants are from frozen waves at 6 distinct wavevectors, on a superlattice that is at least 10 Å across.", "The LO–TO splitting is from Born charges and ε∞ found by perturbation theory in our DFT code with r²SCAN.", "The optical frequencies at Γ are without the shift of the longitudinal modes.", "The zone's boundary is listed only where a wave doubles the cell.", "The dispersion's lines are in the reciprocal axes of the conventional cell, and run from Γ up to the wave that doubles the primitive cell. A point with * is interpolated, which is least sure for the lowest branches, and can make a real mode imaginary. At ζ = 0 the longitudinal modes have their shift for that direction.", "A negative frequency is an imaginary one.", "Wavevectors q are in the reciprocal axes of the conventional cell. After ≡ comes the shortest equivalent one.", "The values leave out spin–orbit coupling.", "The remaining notes are on the crystal's structure and ground state.", "The gap of a halide in r²SCAN is typically 25 to 35% too narrow, by our tests."], "caution": "Some of these results are doubtful; see the notes after them.", "structure": {"cell": {"a": 7.617, "b": 11.361, "c": 5.436}, "sites": [["Ba", "4g", 0, 0.25, 0.4387], ["Sn", "4a", 0.25, 0, 0], ["F", "8m", 0, 0.0663, 0.1589], ["F", "16o", 0.195, 0.1252, 0.7551]], "relaxed_in": "r²SCAN", "starting_structure": "a calculated one from the Open Quantum Materials Database"}, "values": {"has_imaginary_modes": true, "most_imaginary_frequency_cm-1": -24, "most_imaginary_at": "Γ", "highest_frequency_cm-1": 590, "optical_frequencies_at_gamma_cm-1": [-24, 33, 74, 80, 89, 89, 91, 93, 100, 116, 120, 126, 128, 147, 154, 158, 190, 194, 201, 206, 215, 224, 227, 233, 251, 280, 284, 300, 305, 320, 337, 354, 361, 375, 409, 426, 449, 495, 499, 504, 514, 516, 532, 542, 550], "highest_longitudinal_frequency_at_gamma_cm-1": 588, "frequencies_at_zone_boundary_cm-1": {"q = (1, 0, 0) ≡ (0, 1, 0)": [20, 50, 65, 68, 78, 86, 89, 90, 91, 93, 100, 105, 107, 110, 116, 124, 132, 144, 158, 190, 206, 206, 209, 209, 220, 240, 246, 247, 271, 279, 310, 324, 336, 348, 350, 359, 367, 399, 433, 449, 493, 495, 513, 516, 519, 547, 547, 590], "q = (0, 0, 1/2)": [37, 51, 59, 68, 79, 90, 93, 102, 103, 106, 106, 116, 126, 126, 130, 150, 150, 150, 151, 180, 187, 201, 201, 205, 223, 225, 227, 241, 275, 302, 305, 310, 314, 319, 351, 368, 371, 411, 435, 459, 505, 506, 509, 509, 523, 539, 548, 578], "q = (1, 0, 1/2) ≡ (0, 1, 1/2)": [51, 52, 57, 58, 68, 76, 81, 88, 91, 101, 102, 118, 119, 121, 122, 123, 138, 147, 148, 191, 198, 207, 208, 215, 229, 232, 233, 249, 253, 306, 309, 318, 332, 339, 352, 362, 372, 409, 441, 491, 504, 505, 509, 512, 522, 527, 539, 544], "q = (1/2, 1/2, 1/2)": [54, 54, 77, 77, 90, 90, 102, 102, 110, 110, 114, 114, 133, 133, 135, 135, 147, 147, 166, 166, 208, 208, 219, 219, 228, 228, 236, 236, 254, 254, 305, 305, 334, 334, 371, 371, 380, 380, 456, 456, 502, 502, 511, 511, 535, 535, 546, 546], "q = (1/2, 1/2, 0)": [54, 54, 57, 57, 64, 64, 86, 86, 106, 106, 110, 110, 127, 127, 142, 142, 144, 144, 164, 164, 210, 210, 223, 223, 236, 236, 252, 252, 275, 275, 287, 287, 347, 347, 368, 368, 383, 383, 440, 440, 500, 500, 506, 506, 542, 542, 550, 550]}, "dispersion_cm-1": {"(ζ, 0, 0)": {"ζ = 0": [-24, 0, 0, 0, 33, 74, 83, 89, 89, 93, 100, 116, 116, 120, 126, 147, 154, 158, 190, 194, 201, 205, 215, 224, 227, 233, 251, 280, 284, 300, 305, 313, 320, 337, 354, 361, 375, 426, 428, 470, 495, 499, 504, 514, 515, 532, 542, 550], "ζ = 1/2*": [28, 32, 36, 70, 82, 88, 92, 92, 97, 98, 107, 113, 115, 138, 138, 140, 144, 152, 162, 164, 209, 211, 214, 220, 236, 240, 240, 266, 267, 284, 289, 316, 321, 354, 365, 373, 375, 389, 428, 457, 494, 501, 509, 510, 518, 544, 550, 559], "ζ = 1": [20, 50, 65, 68, 78, 86, 89, 90, 91, 93, 100, 105, 107, 110, 116, 124, 132, 144, 158, 190, 206, 206, 209, 209, 220, 240, 246, 247, 271, 279, 310, 324, 336, 348, 350, 359, 367, 399, 433, 449, 493, 495, 513, 516, 519, 547, 547, 590]}, "(0, ζ, 0)": {"ζ = 0": [-24, 0, 0, 0, 33, 74, 80, 89, 89, 91, 93, 100, 120, 126, 128, 128, 147, 158, 184, 190, 194, 201, 205, 215, 224, 227, 233, 251, 280, 284, 305, 306, 337, 353, 354, 361, 375, 409, 426, 449, 495, 499, 504, 514, 532, 542, 550, 588], "ζ = 1/2*": [4, 40, 44, 48, 72, 75, 77, 88, 91, 92, 95, 102, 110, 117, 126, 131, 135, 142, 181, 191, 200, 204, 207, 213, 222, 234, 236, 248, 278, 281, 308, 311, 342, 351, 351, 356, 372, 405, 437, 439, 495, 500, 507, 514, 525, 545, 548, 589], "ζ = 1": [20, 50, 65, 68, 78, 86, 89, 90, 91, 93, 100, 105, 107, 110, 116, 124, 132, 144, 158, 190, 206, 206, 209, 209, 220, 240, 246, 247, 271, 279, 310, 324, 336, 348, 350, 359, 367, 399, 433, 449, 493, 495, 513, 516, 519, 547, 547, 590]}, "(0, 0, ζ)": {"ζ = 0": [-24, 0, 0, 0, 33, 74, 80, 89, 89, 91, 93, 115, 116, 120, 126, 128, 154, 158, 178, 190, 194, 201, 205, 216, 224, 227, 233, 251, 280, 300, 305, 306, 320, 337, 354, 375, 378, 409, 426, 449, 495, 499, 504, 515, 532, 542, 550, 583], "ζ = 1/4*": [23, 46, 50, 50, 58, 62, 92, 93, 98, 103, 104, 109, 115, 128, 128, 134, 144, 155, 173, 189, 191, 200, 203, 217, 218, 224, 229, 249, 277, 301, 305, 310, 319, 321, 364, 364, 373, 410, 430, 454, 503, 504, 504, 512, 528, 541, 549, 580], "ζ = 1/2": [37, 51, 59, 68, 79, 90, 93, 102, 103, 106, 106, 116, 126, 126, 130, 150, 150, 150, 151, 180, 187, 201, 201, 205, 223, 225, 227, 241, 275, 302, 305, 310, 314, 319, 351, 368, 371, 411, 435, 459, 505, 506, 509, 509, 523, 539, 548, 578]}}, "density_of_states": {"bin_width_cm-1": 40, "percent_of_modes": [2, 9, 16, 12, 5, 12, 6, 6, 5, 6, 2, 3, 9, 7, 1], "percent_imaginary": "<0.1"}, "mean_frequency_cm-1": null, "zero_point_energy_meV_per_atom": null, "vibrational_entropy_J_per_K_mol_atoms": null, "isochoric_heat_capacity_J_per_K_mol_atoms": null}, "ground_state": {"method": "r²SCAN", "program": "our DFT code", "energy_above_hull_meV_per_atom": 75, "magnetic_order": "none"}, "notes_on_the_results": {"notes": ["There are imaginary modes at 1 of the 6 wavevectors that were calculated. The lowest calculated mode is 24i cm⁻¹ at Γ. It has 95% of its kinetic energy on F. F moves furthest. So the crystal would probably distort at 0 K, unless zero-point motion prevents it. Heat can make such a structure stable, which harmonic phonons can't show.", "The sums over the modes don't count as values, since they need every mode to be real. With every imaginary mode taken as a real one of the same size, the sums over the zone give a mean frequency of 257 cm⁻¹, a zero-point energy of 47.7 meV per atom, and at 298 K an entropy of 27.4 and a heat capacity of 21.3 J/(K·mol of atoms).", "The remaining notes are on the crystal's structure and ground state.", "The crystal lies 75 meV per atom above another structure of this formula, one from the Materials Project in space group R-3."]}, "run_times": {"this_property": ["Our DFT code, r²SCAN single point, 15 runs (16 atoms, 64 k-points): 17 to 41 s each on 4 vCPUs (Intel Xeon), summing to 9.1 min.", "Our DFT code, r²SCAN single point, 45 runs (32 atoms, 32 k-points): 13 to 39 s each on 16 vCPUs (Intel Xeon), summing to 17 min.", "Our DFT code, r²SCAN DFPT permittivity and Born charges with their ground state (16 atoms, 48 k-points, further k-points of its own for the field's response): 11 s on 16 vCPUs (Intel Xeon).", "phonopy, phonon spectrum and thermal properties from given force constants (16 atoms): 3 s on 4 vCPUs (AMD EPYC).", "phonopy, phonon density of states from given force constants (16 atoms): 4 s on 4 vCPUs (Intel Xeon).", "phonopy, phonon dispersion from given force constants (16 atoms): 1 s on 4 vCPUs (AMD EPYC).", "Together these used 5.3 vCPU-hours."]}}